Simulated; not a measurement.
{"formula": "BiTeI", "space_group": "P3m1", "property": "the gap in a hybrid that is tuned to an exact condition in this crystal", "method": {"name": "an optimally tuned hybrid, starting from the crystal as relaxed in r²SCAN+rVV10", "program": "Our DFT code; Quantum ESPRESSO 7.5 and the patched development version 8.0dev_s227 for the tuning; Wannier90 4.0.3", "run_in": "an optimally tuned hybrid", "in_general": "It is a PBE-based variant of Wing et al.'s hybrid (arXiv:2012.03278). Exact exchange has a share 1/ε∞ at long range. At short range it is tuned until removing an electron from a valence Wannier function costs its level's depth. Elements beyond Ni bring spin–orbit coupling. On 16 simple solids' measured cells, ours missed measured gaps by 0.13 eV on average, 0.4 at worst, allowing for omitted zero-point motion. Quantum ESPRESSO gives the energies, Wannier90 the function, pydefect the images' term and our DFT code the bands. Our own scripts find the share and the function's level and spread, and take spin–orbit coupling and off-mesh edges from a simpler hybrid.", "caveats": ["It is sometimes given in P3, a subgroup of this structure's P3m1."]}, "notes": ["The crystal as relaxed in r²SCAN+rVV10 was calculated, with no atom moved, in a hybrid based on PBE whose share of exact exchange changes smoothly with the distance between electrons, from one value to another, and is half-way at 1.3 Å. That distance, set by a range parameter of 0.2 per bohr, is held fixed. Quantum ESPRESSO and Wannier90 tuned the share, and our DFT code gave the bands.", "None of the solids behind this hybrid's stated error has an element beyond Ba, so its error here may be larger."], "caution": "Some of these results are doubtful; see the notes after them.", "values": {"band_gap_by_the_optimally_tuned_hybrid_in_eV": null, "excess_of_the_least_direct_gap_over_the_band_gap_by_the_optimally_tuned_hybrid_in_eV": null, "tuned_share_of_exact_exchange_at_short_range_in_%": 22.3, "spread_of_the_Wannier_function_that_it's_tuned_on_in_Å²": 4.69}, "structure": {"cell": {"a": 4.357, "c": 7.012}, "sites": [["Bi", "1a", 0, 0, 0], ["Te", "1b", "1/3", "2/3", 0.2426], ["I", "1c", "2/3", "1/3", 0.7005]], "relaxed_in": "r²SCAN+rVV10", "starting_structure": "a calculated one from the Materials Project"}, "notes_on_the_results": {"notes": ["At long range the share is 9.6%, the inverse of the electronic permittivity, which by perturbation theory in r²SCAN is 10.5, the mean of the principal values 7.3, 12.0 and 12.0. One share is a rough description of screening that differs so much by direction.", "The share at short range was tuned on a Wannier function of the topmost isolated valence bands (6 per formula unit). Of the functions nearest to Te, which make up 61% of the levels near the valence top, it had the highest mean level in a first trial. Its centre is 0.67 Å from Te, and its spread is 4.69 Å². The functions nearest to I make up 39%, and tuning on one of them could move the gap by a few tenths of an eV or more.", "In exact theory, taking an electron out of the highest filled level costs just that level's depth. A solid's bands are too spread out to show whether a hybrid obeys this, so it is asked of the function. In a cell of 24 atoms, with 0.21 eV added for the hole's periodic images, taking the electron out cost 0.04 eV more than the depth at a share of 20%, and 0.03 eV less than the depth at a share of 24%. A straight line through those gives the tuned share, 22.3%. An error of a tenth in the images' term would move that by 1.2 points.", "Band gap in the tuned hybrid, without spin–orbit coupling: 1.75 eV, indirect, from a point near k = (0.04, 0.02, 0.49) to A. At their nearest, the two edges' k-points lie 0.09 Å⁻¹ apart. The least direct gap is 1.78 eV, at A. Here k is in the reciprocal axes of the conventional cell.", "The gap with the coupling isn't given. With the coupling, r²SCAN's gap is 0.36 eV, but it may be one between inverted bands, which this hybrid would misjudge. In an ordinary gap the coupling makes about the same change in r²SCAN and in the hybrid, and that couldn't be shown here.", "The hybrid's own run with the coupling gave 0.42 eV, which is false if the bands are inverted."]}, "run_times": {"this_calculation": ["Our DFT code, r²SCAN DFPT permittivity and Born charges with their ground state (3 atoms, 144 k-points, 144-point k-mesh for the field's response in a reduced basis): 2.9 min on 4 vCPUs (Intel Xeon).", "pydefect, image-charge correction: 2 s on 4 vCPUs (AMD EPYC).", "Our DFT code, PBE-based global hybrid single point with band energies (3 atoms, 144 k-points, bands at 1 k-point): 41 s on 16 vCPUs (Intel Xeon).", "Our DFT code, range-separated hybrid single point (3 atoms, 144 k-points): 31 s on 16 vCPUs (Intel Xeon).", "Our DFT code, r²SCAN+SOC single point with band energies (3 atoms, 75 k-points, with a search for the band edges over many further k-points): 1.7 min on 4 vCPUs (Intel Xeon).", "Our DFT code, PBE-based global hybrid+SOC single point with band energies (3 atoms, 144 k-points, bands at 3 k-points): 5.5 min on 16 vCPUs (Intel Xeon)."]}}